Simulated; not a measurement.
{"formula": "CeGdSe4S2", "space_group": "Amm2", "property": "electric field gradients and quadrupole couplings", "method": {"name": "r²SCAN+rVV10", "program": "dft", "known_error": "In our tests on 74 crystals, none a known magnet or with a U, 83 quadrupole couplings lay typically 10% from the measured ones, but small ones can be far off, and in four salts with nearly degenerate d orbitals Fe's Mössbauer splittings were mostly 1.6 to 3 times too large."}, "notes": ["The gradients are for atoms at rest. Vzz is the tensor's principal value of largest size. A coupling is the size of eQVzz/h, for the isotope's tabulated quadrupole moment Q (Stone, IAEA, INDC(NDS)-0833, 2021). A site's number counts its element's sites in the structure's order.", "Spin–orbit coupling is left out, which can move the gradients at and beside Ce and Gd. In our tests it moved some heavy elements' by next to nothing, and Bi's in Bi₂Se₃ by over half.", "The gradient at Gd is less sure than the known error says: in our tests on three metals, Gd's was 0.4 to 1.6 times the measured one.", "The gradients are those of the magnetic state, whose order, uneven filling of the orbitals or slight distortion can give a site a gradient or an asymmetry that the structure's symmetry forbids. Where it makes a site's atoms differ, the largest is given. An NQR line leaves out the hyperfine field of that order, which would split it.", "The remaining notes are on the crystal's structure and ground state.", "r²SCAN leaves the 4f electron of trivalent Ce at the Fermi level, which can make an insulator a metal. A partly filled 4f shell has several states in r²SCAN, and a calculation can end in one that is up to 0.1 eV per atom above the lowest.", "r²SCAN+rVV10 can give a metal moments that are too large, or that the real one lacks, and can choose the wrong order."], "caution": "Some of these results are doubtful; see the notes after them.", "structure": {"cell": {"a": 3.902, "b": 3.911, "c": 23.746}, "sites": [["Ce", "2a", 0, 0, 0], ["Gd", "2b", 0.5, 0, 0.3481], ["Se", "2a", 0, 0, 0.248], ["Se", "2a", 0, 0, 0.6004], ["Se", "2b", 0.5, 0, 0.1005], ["Se", "2b", 0.5, 0, 0.7482], ["S", "2a", 0, 0, 0.8786], ["S", "2b", 0.5, 0, 0.4693]], "relaxed_in": "r²SCAN+rVV10", "starting_structure": "a calculated one from the Open Quantum Materials Database"}, "values": {"sites": {"Ce": {"Vzz_1e21_V_per_m2": null}, "Gd": {"Vzz_1e21_V_per_m2": 1.59, "asymmetry": 0.11, "isotope": "155Gd", "quadrupole_coupling_size_MHz": 48.9, "highest_NQR_line_MHz": 24.5}, "Se1": {"Vzz_1e21_V_per_m2": -43.6, "asymmetry": 0.11}, "Se2": {"Vzz_1e21_V_per_m2": -40.8, "asymmetry": 0.12}, "Se3": {"Vzz_1e21_V_per_m2": -40.6, "asymmetry": 0.13}, "Se4": {"Vzz_1e21_V_per_m2": -43.9, "asymmetry": 0.07}, "S1": {"Vzz_1e21_V_per_m2": -2.92, "asymmetry": 0.04, "Vzz_axis": "along c (towards a neighbouring Ce)", "isotope": "33S", "quadrupole_coupling_size_MHz": 4.89, "highest_NQR_line_MHz": 2.45}, "S2": {"Vzz_1e21_V_per_m2": -1.7, "asymmetry": 0.02, "Vzz_axis": "along c (towards a neighbouring Gd)", "isotope": "33S", "quadrupole_coupling_size_MHz": 2.86, "highest_NQR_line_MHz": 1.43}}}, "ground_state": {"method": "r²SCAN+rVV10", "program": "dft", "energy_above_hull_meV_per_atom": 1, "magnetic_order": "ferromagnetic", "kind_of_order_is_decided_in_this_method": false}, "notes_on_the_results": {"notes": ["In 10²¹ V/m², Vzz comes out as +0.13 (asymmetry 0.92) at Ce. That isn't given as a value, since the f shell may be partly filled, and this calculation can't be relied on for which of its orbitals are filled.", "By Löwdin's projections, S1's p orbital along the axis of Vzz holds 1.60 electrons, and the two across it 1.56 each on average; S2's p orbital along the axis of Vzz holds 1.60 electrons, and the two across it 1.53 each on average. These counts move charge from anions to cations, so they compare only between sites with like neighbours, and to about 0.03 electron. In our tests an imbalance of under 0.2 electron followed the gradient poorly.", "At Gd, Se1, Se2, Se3 and Se4, a coarser mesh of k-points may change the gradient by up to a quarter, or by 0.04 × 10²¹ V/m² where it is small.", "Where the asymmetry is near 1, Vzz's sign and axis say little.", "The remaining notes are on the crystal's structure and ground state.", "The magnetic order is undecided, since the lowest states are too close to rank with confidence."]}, "run_times": {"this_property": ["r²SCAN+rVV10 single point with electric field gradients, 2 runs (8 atoms, spin-polarised): 2.0 min (1,056 k-points) and 2.9 min (2,448 k-points) on 16 vCPUs (AMD EPYC).", "r²SCAN+rVV10 single point (8 atoms, 640 k-points, spin-polarised): 60 s on 16 vCPUs (AMD EPYC).", "Together these used 94 vCPU-minutes."]}}